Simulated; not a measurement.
{"formula": "BaCa(BO3)F", "space_group": "Cm", "property": "refractive index and optical absorption", "method": {"name": "r²SCAN by independent particles, moved to HSE06's gap, without excitons, local fields, phonons or spin–orbit coupling", "program": "dft", "known_error": "In our tests on 54 crystals with direct gaps over 1.2 eV, it missed the refractive index measured below the gap by 3% on average, while Abbe numbers were about a quarter too high, and absorption near the edge was often only half the measured."}, "notes": ["The remaining notes are on the crystal's structure and ground state.", "The gap in r²SCAN is typically 20 to 30% too narrow, by our tests."], "values": {"refractive_index_at_long_wavelengths": 1.66, "electronic_permittivity": 2.75, "refractive_index_at_589_nm": 1.67, "refractive_index_at_589_nm_by_polarisation": {"at 13° from c": 1.66, "at 12° from a": 1.68, "along b": 1.68}, "birefringence_at_long_wavelengths": 0.026, "birefringence_at_589_nm": 0.027, "abbe_number": 63, "onset_of_direct_absorption_at_1_per_μm_eV": 6.58, "onset_above_band_gap_eV": 0.94, "onset_of_direct_absorption_at_10_per_μm_eV": 7.61, "direct_absorption_at_589_nm_per_μm": 0, "efficiency_of_an_ideal_solar_cell_0.5_μm_thick_by_direct_absorption_percent": 0.0}, "structure": {"cell": {"a": 8.764, "b": 15.894, "c": 4.416, "beta": 90.69}, "sites": [["Ba", "2a", 0, 0, 0], ["Ba", "4b", 0.0787, 0.3494, 0.9376], ["Ca", "2a", 0.3355, 0, 0.4914], ["Ca", "4b", 0.4087, 0.3056, 0.4378], ["B", "2a", 0.7095, 0, 0.4639], ["B", "4b", 0.2193, 0.1629, 0.4528], ["O", "2a", 0.5913, 0, 0.6677], ["O", "4b", 0.1203, 0.0951, 0.4674], ["O", "4b", 0.1611, 0.244, 0.4467], ["O", "4b", 0.2697, 0.4252, 0.3629], ["O", "4b", 0.3756, 0.1508, 0.4449], ["F", "2a", 0.3105, 0, 0.9903], ["F", "4b", 0.4001, 0.3069, 0.9363]], "relaxed_in": "r²SCAN", "starting_structure": "a calculated one from the Materials Project"}, "ground_state": {"method": "r²SCAN", "program": "dft", "energy_above_hull_meV_per_atom": 7, "magnetic_order": "none"}, "notes_on_the_results": {"notes": ["Every transition is moved up by 1.10 eV, which makes the least direct gap 5.70 eV, as in HSE06. The band gap in HSE06 is 5.64 eV, and without phonons nothing is absorbed between the two.", "The transition across r²SCAN's least direct gap, at Γ, is forbidden or nearly so: its Kane energy 2|p|²/m is under 0.01 eV. The first transition at that point whose mean Kane energy is 1 eV or more lies 2.61 eV higher.", "Direct absorption that is under 1 per μm, but can still matter in a thick piece, begins at the least direct gap of 5.70 eV.", "Some polarisation reaches 1 per μm at 6.49 eV, and at 6.83 eV all of them do, a spread of 0.34 eV. The first polarisation lies along b and the last at 42° from a, 90° apart.", "Up to 13 eV, the mean ε₂, smoothed, has a peak of 3.9 at 10.2 eV.", "The onsets share the error of HSE06's gap. In our tests on crystals other than halides to which it gave 4 to 6 eV, HSE06 missed 14 measured band gaps by 0.4 eV on average, nearly always too narrow, and 28 edges of absorption by as much, either way.", "The remaining notes are on the crystal's structure and ground state.", "The crystal's relaxation began in space group P1 with 21 atoms in the primitive cell, and ended within 0.03 Å of the higher symmetry of space group Cm."]}, "run_times": {"this_property": ["HSE06 single point with band energies (21 atoms, 20 k-points, bands at 4 k-points): 31 s on 16 vCPUs (AMD EPYC).", "r²SCAN single point with independent-particle optics, 2 runs (21 atoms, 60 k-points): 41 s (1 k-point for the optics, 71 empty bands) and 6.1 min (95 empty bands) on 16 vCPUs.", "Together these used 1.9 vCPU-hours."]}}